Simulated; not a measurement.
{"formula": "MgZnS2", "space_group": "P3m1", "property": "elastic stiffness", "method": {"name": "r²SCAN, from the stresses under strains of about 1% with the atoms relaxed, at 0 K", "program": "dft", "known_error": "In our tests of r²SCAN on semiconductors and insulators without moments, the bulk modulus was typically 6% from the measured one (167 crystals), and the shear modulus 4%, mostly too high (57)."}, "notes": ["The constants are the independent ones, in Voigt's notation, with x along a and y in the plane of a and b.", "The first three moduli are a polycrystal's, as Hill's means of Reuss's and Voigt's bounds, and they give the sound speeds and the Debye temperature. The hydrostatic bulk modulus is a single crystal's, in the limit of zero pressure. The minimum conductivity is Cahill's estimate of what vibrations alone would carry in the same solid fully disordered, at high temperature, and isn't the crystal's.", "An elastically stable crystal can still have unstable vibrations.", "The remaining notes are on the crystal's structure and ground state.", "The gap in r²SCAN is typically 20 to 30% too narrow, by our tests."], "values": {"bulk_modulus_GPa": 67.5, "shear_modulus_GPa": 25.8, "young_modulus_GPa": 68.6, "poisson_ratio": 0.33, "elastically_stable": true, "elastic_constants_GPa": {"C11": 104, "C12": 52.4, "C13": 43.8, "C33": 119, "C44": 21.4, "C14": -0.7}, "density_g_per_cm3": 3.02, "hydrostatic_bulk_modulus_GPa": 67.5, "bulk_modulus_bounds_GPa": [67.5, 67.5], "shear_modulus_bounds_GPa": [25.3, 26.3], "universal_anisotropy_index": 0.2, "bulk_over_shear_modulus": 2.62, "young_moduli_along_x_y_z_GPa": [73.3, 73.3, 94.6], "linear_compressibilities_along_x_y_z_per_TPa": [5.07, 5.07, 4.66], "longitudinal_sound_speed_km_per_s": 5.81, "transverse_sound_speed_km_per_s": 2.92, "mean_sound_speed_km_per_s": 3.28, "debye_temperature_K": 353, "minimum_lattice_thermal_conductivity_W_per_m_K": 0.85}, "structure": {"cell": {"a": 3.91, "c": 6.384}, "sites": [["Mg", "1a", 0, 0, 0], ["Zn", "1b", "1/3", "2/3", 0.498], ["S", "1a", 0, 0, 0.6145], ["S", "1b", "1/3", "2/3", 0.132]], "relaxed_in": "r²SCAN", "starting_structure": "a calculated one from the Open Quantum Materials Database"}, "ground_state": {"method": "r²SCAN", "program": "dft", "energy_above_hull_meV_per_atom": 32, "magnetic_order": "none"}, "run_times": {"this_property": ["r²SCAN relaxation in a fixed cell for the elastic constants, 4 runs (4 atoms, 288 k-points): from 14 s (3 steps) to 18 s (4 steps) on 4 vCPUs (AMD EPYC), summing to 62 s."]}}